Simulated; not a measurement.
{"formula": "K6EuI8", "space_group": "Fm-3m", "property": "band gap", "method": {"name": "HSE06, without phonons or spin–orbit coupling, but for the values that name the coupling", "program": "our DFT code", "known_error": "In our tests on three rock-salt chalcogenides of divalent europium, HSE06's gap was 1 to 1.5 eV narrower than the measured one, and we have no test on its other compounds."}, "notes": ["With divalent europium this gap depends on the code: VASP's is usually about 0.3 eV narrower than our DFT code's.", "That is with the moments along c, and is only an estimate, since a magnet's band edges may be other states in the two methods.", "The remaining notes are on the crystal's structure and ground state.", "r²SCAN can make the volume of a compound of divalent Eu 5% too small.", "r²SCAN puts europium's filled 4f states too high, so the real gap may be much wider than r²SCAN's.", "r²SCAN+rVV10 can choose the wrong magnetic order, or give one to a crystal that really has none."], "caution": "The crystal's structure or ground state is in some doubt; see the notes after the results.", "values": {"band_gap_eV": 3.62, "gap_type": "direct", "valence_top_at": "Γ", "conduction_bottom_at": "Γ", "least_direct_gap_eV": 3.62, "band_gap_with_spin_orbit_eV": 3.29}, "structure": {"cell": {"a": 13.953}, "sites": [["K", "24d", 0, 0.25, 0.25], ["Eu", "4a", 0, 0, 0], ["I", "8c", 0.25, 0.25, 0.25], ["I", "24e", 0.2338, 0, 0]], "relaxed_in": "r²SCAN+rVV10", "starting_structure": "a guess, made by putting other elements into another crystal's structure, and relaxing or resizing it with learned potentials"}, "ground_state": {"method": "r²SCAN+rVV10", "program": "our DFT code", "energy_above_hull_meV_per_atom": 8, "band_gap_eV": 1.69, "band_gap_with_spin_orbit_eV": 1.36, "magnetic_order": "ferromagnetic", "kind_of_order_is_decided_in_this_method": false}, "notes_on_the_results": {"notes": ["Both edges belong to the majority spin.", "The gap with spin–orbit coupling is HSE06's, less the 0.33 eV that the coupling takes from the gap in r²SCAN+rVV10 on this structure.", "The remaining notes are on the crystal's structure and ground state.", "The magnetic order is undecided, since the lowest states are too close to rank with confidence. The spins lie 9.9 Å or more apart and hardly couple, so they would be paramagnetic at all but the lowest temperatures."]}, "run_times": {"this_property": ["Our DFT code, HSE06 single point with band energies (15 atoms, 16 k-points, bands at 2 k-points, spin-polarised): 76 s on 16 vCPUs (Intel Xeon)."]}}